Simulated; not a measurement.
{"formula": "RbAgS", "space_group": "P6_3/mmc", "property": "spin–orbit splittings at the band edges", "method": {"name": "r²SCAN with spin–orbit coupling", "program": "dft", "known_error": "In our tests on 11 semiconductors with no atom heavier than tellurium, r²SCAN's split-off energies were typically 5% under the measured ones (in Carrier and Wei, arXiv:cond-mat/0403409), while its gaps are usually too narrow, and its spin splittings have had only one test against measurement (Sakano et al., arXiv:1205.3005)."}, "notes": ["The bands, and so the gap, were made self-consistent with spin–orbit coupling, with no atom moved.", "The crystal has an inversion, which with time reversal keeps every level twofold, so no band's spins are split.", "The remaining notes are on the crystal's structure and ground state.", "r²SCAN+rVV10 puts Cu's and Ag's filled d levels too high, so such a compound's gap is typically 0.6 to 1.1 eV too narrow, and can close."], "structure": {"cell": {"a": 4.368, "c": 9.542}, "sites": [["Rb", "2a", 0, 0, 0], ["Ag", "2c", "1/3", "2/3", 0.25], ["S", "2d", "1/3", "2/3", 0.75]], "relaxed_in": "r²SCAN+rVV10", "starting_structure": "a calculated one from the Alexandria database"}, "values": {"r²SCAN_gap_without_the_coupling_eV": 0.84, "r²SCAN_gap_with_the_coupling_eV": 0.78, "valence_top_at": "Γ", "conduction_bottom_at": "Γ", "valence_spin_splitting_meV": 0, "valence_spin_splitting_coefficient_α_eV_Å": 0, "conduction_spin_splitting_meV": 0, "conduction_spin_splitting_coefficient_α_eV_Å": 0}, "ground_state": {"method": "r²SCAN+rVV10", "program": "dft", "energy_above_hull_meV_per_atom": 0, "magnetic_order": "none"}, "notes_on_the_results": {"notes": ["Without the coupling, neither edge is a threefold level that lies clear of the other bands, so no split-off energy is given."]}, "run_times": {"this_property": ["r²SCAN single point, 2 runs (6 atoms): 5 s (81 k-points) and 7 s (324 k-points) on 4 vCPUs (Intel Xeon).", "r²SCAN single point with band energies, 2 runs (6 atoms, 196 k-points): 7 s (bands at 3 k-points) and 14 s (bands at 76 k-points) on 4 vCPUs (Intel Xeon).", "r²SCAN+SOC single point with band energies (6 atoms, 108 k-points, with a search for the band edges over many further k-points): 9 s on 16 vCPUs (Intel Xeon).", "Together these used 4.6 vCPU-minutes."]}}